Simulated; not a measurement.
{"formula": "MgNiZn", "space_group": "Imma", "property": "Bader charges", "method": {"name": "r²SCAN, with Bader's analysis of the density", "program": "our DFT code", "known_error": "In our tests on over 100 crystals, our DFT code's and VASP's mean charges of an element differed by 0.01 e in the median, and by about 0.3 e at most, in perchlorates, where our DFT code's match a calculation with all the electrons."}, "notes": ["A Bader charge is not an oxidation state: in a salt it's usually smaller, and in an alloy it also counts how the atoms share the space.", "Our own script averages the atoms' charges, and gives any maximum of the density on a bond between two like atoms of a non-metal or metalloid to those atoms.", "Electrons between the atoms, as in an electride, count as an atom's unless the density has a maximum there."], "values": {"mean_charges_e": {"Mg": 1.56, "Ni": -1.06, "Zn": -0.51}, "mean_basin_volumes_Å3": {"Mg": 6.1, "Ni": 19.0, "Zn": 17.3}}, "structure": {"cell": {"a": 4.922, "b": 5.085, "c": 6.782}, "sites": [["Mg", "4e", 0, 0.25, 0.6341], ["Ni", "4a", 0, 0, 0], ["Zn", "4c", 0.25, 0.25, 0.25]], "relaxed_in": "r²SCAN", "starting_structure": "a calculated one from the Open Quantum Materials Database"}, "ground_state": {"method": "r²SCAN", "program": "our DFT code", "energy_above_hull_meV_per_atom": 0, "magnetic_order": "none"}, "run_times": {"this_property": ["Our DFT code, r²SCAN single point with Bader charges (6 atoms, 10×10×10 k-mesh): 22 s on 4 vCPUs (AMD EPYC)."]}}